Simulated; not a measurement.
{"formula": "Sn2TaNbS4", "space_group": "P-6m2", "property": "orbital make-up of the electronic states", "method": {"name": "r²SCAN, with Löwdin's projections of the states", "program": "our DFT code", "known_error": "In our tests on 61 crystals, our DFT code and VASP agreed within 0.05 eV on a centre and 1 point on a share nine times in ten, but another choice of orbitals often changes a share by 10 to 60% of itself, and typically moves a centre by 0.1 eV, or by 0.3 for an early metal's d and 0.7 for a metal's p."}, "notes": ["Our DFT code projects the states on free atoms' orbitals, made orthogonal by Löwdin's method, and our own script averages over energy, so counts and shares are approximate.", "A shell's centre is the mean energy of the middle 80% of its filled states, over all its element's atoms, and its marks are the means around their 10% and 90% points. Its count includes its share of the bonds, so a formally empty shell has one too.", "Energies are from the Fermi level, and states are counted down to −17 eV. A shell may have gaps between its marks, so its centre is a mean and needn't be a level. Weight in a distant band can pull a mark far out, and the centre too.", "Densities of states are of both spins, and are converged to about 5%, except beside narrow peaks and in dips. Those at the Fermi level are averaged over about 0.1 eV, so beside a steep edge they take in its tail.", "The rest of the states lies in shells that aren't named, such as most elements' outer s, or in no orbital, as between the atoms. Most metals' empty p shells aren't projected on, so their neighbours' counts and shares take in part of that weight.", "These states are calculated without spin–orbit coupling, which would split Sn 5p and Ta 5d."], "structure": {"cell": {"a": 3.337, "c": 17.469}, "sites": [["Sn", "2g", 0, 0, 0.2515], ["Ta", "1c", "1/3", "2/3", 0], ["Nb", "1f", "2/3", "1/3", 0.5], ["S", "2g", 0, 0, 0.0885], ["S", "2g", 0, 0, 0.4111]], "relaxed_in": "r²SCAN", "starting_structure": "a calculated one from the Open Quantum Materials Database"}, "values": {"filled_shells": {"Sn 5s": {"electrons_per_atom": 1.7, "centre_eV": -6.58, "lower_mark_eV": -9.5, "upper_mark_eV": -1.6}, "Sn 5p": {"electrons_per_atom": 2.1, "centre_eV": null, "lower_mark_eV": null, "upper_mark_eV": -0.7}, "Ta 5d": {"electrons_per_atom": 4.0, "centre_eV": null, "lower_mark_eV": null, "upper_mark_eV": -0.5}, "Nb 4d": {"electrons_per_atom": 4.2, "centre_eV": -3.14, "lower_mark_eV": null, "upper_mark_eV": -0.5}, "S 3p": {"electrons_per_atom": 4.5, "centre_eV": -4.08, "lower_mark_eV": -6.3, "upper_mark_eV": -2.2}}, "states_at_the_fermi_level_per_eV_per_atom": 0.27, "mean_states_per_eV_per_atom_in_ranges_from_the_fermi_level": {"−1.5 to 0 eV": 0.4, "−0.3 to 0 eV": 0.3, "0 to 0.3 eV": 0.25, "0 to 1.5 eV": 0.21}, "shares_at_the_fermi_level_percent": {"Sn 5p": 25, "Nb 4d": 24, "Ta 5d": 23, "S 3p": 15, "Sn 5s": 9, "the rest": 4}, "states_at_the_fermi_level_per_eV_per_atom_of_its_element": {"Sn 5s": 0.099, "Sn 5p": 0.26, "Ta 5d": 0.49, "Nb 4d": 0.52, "S 3p": 0.078}}, "ground_state": {"method": "r²SCAN", "program": "our DFT code", "energy_above_hull_meV_per_atom": 1, "magnetic_order": "none"}, "notes_on_the_results": {"notes": ["Part of Sn 5p lies far down, among the s bands, which pull its lower mark down to −9.3 eV, and can pull its centre too, which comes out at −3.63 eV, so neither is given as a value.", "Part of Ta 5d lies far down, among the s bands, which pull its lower mark down to −9.9 eV, and can pull its centre too, which comes out at −3.36 eV, so neither is given as a value.", "Part of Nb 4d lies far down, among the s bands, which pull its lower mark down to −9.2 eV, so that isn't given as a value.", "Within 1.5 eV of the Fermi level the density of states, per eV and atom and averaged over about 0.1 eV, is highest (0.71) at −0.75 eV. It stays above half of that from −1.03 to −0.18 eV. Within 1.5 eV of the Fermi level it is lowest (0.12) at +0.60 eV."]}, "run_times": {"this_property": ["Our DFT code, r²SCAN single point with density of states (8 atoms, 432 k-points, 2,116-point k-mesh for the density of states): 16 s on 16 vCPUs (AMD EPYC)."]}}